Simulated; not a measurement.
{"formula": "Zr4BiSbP2", "space_group": "P-6m2", "property": "plasma frequency and Fermi velocity", "method": {"name": "r²SCAN", "program": "The DFT code and BoltzTraP2 26.3.1", "known_error": "In our tests on 28 metals, its plasma frequencies missed the measured ones by 13% in the median and were mostly too high, most of all in the magnets Fe and FeSn, at 1.7 and 2.6 times the measured."}, "notes": ["BoltzTraP2 interpolated the bands from 1664 irreducible k-points. The sums over the Fermi surface are at 300 K, without spin–orbit coupling. The plasma frequency is Drude's, unscreened. All electrons are taken to have one mean free path λ, which isn't calculated. Correlations that make electrons heavier are left out."], "values": {"plasma_frequency_eV": 2.37, "rms_fermi_velocity_1e5_m_per_s": 4.27, "resistivity_times_mean_free_path_1e-16_ohm_m2": 42.0, "lowest_plasma_frequency_eV": 2.09, "highest_plasma_frequency_eV": 2.5, "resistivity_times_mean_free_path_along_best_axis_1e-16_ohm_m2": 36.7, "resistivity_times_mean_free_path_along_worst_axis_1e-16_ohm_m2": 59.1}, "structure": {"cell": {"a": 3.855, "c": 13.456}, "sites": [["Zr", "2g", 0, 0, 0.3546], ["Zr", "2h", "1/3", "2/3", 0.1529], ["Bi", "1a", 0, 0, 0], ["Sb", "1d", "1/3", "2/3", 0.5], ["P", "2i", "2/3", "1/3", 0.253]], "relaxed_in": "r²SCAN", "starting_structure": "a calculated one from the Open Quantum Materials Database"}, "ground_state": {"method": "r²SCAN", "program": "dft", "energy_above_hull_meV_per_atom": 0, "magnetic_order": "none"}, "notes_on_the_results": {"notes": ["The plasma frequency is 2.50 eV in the ab plane and 2.09 along c, with a root mean square of 2.37. On their own k-mesh, these sums have 0.26 states per eV and atom at the Fermi level.", "The resistivity times λ is 36.7 × 10⁻¹⁶ Ω m² in the ab plane and 59.1 along c, with a harmonic mean of 42.0."]}, "run_times": {"this_property": ["r²SCAN single point with band energies, 2 runs (8 atoms, 300 k-points): 18 s (bands at 57 k-points) and 18 s (bands at 99 k-points) on 4 vCPUs (AMD EPYC).", "r²SCAN single point with band energies, 7 runs (8 atoms, 300 k-points): from 10 s (bands at 244 k-points) to 36 s (bands at 1,664 k-points) on 16 vCPUs (AMD EPYC), summing to 2.0 min.", "BoltzTraP2, band interpolation and Boltzmann transport, 5 runs (8 atoms, 7 bands): from 4 s (57 irreducible k-points) to 31 s (1,664 irreducible k-points) on 4 vCPUs, summing to 53 s.", "Together these used 38 vCPU-minutes."]}}